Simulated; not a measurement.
{"formula": "LiPd2Ge", "space_group": "Fm-3m", "property": "relaxed structure and ground state", "method": {"name": "LAK", "program": "VASP 6.6.1", "in_general": "The crystal is relaxed with density functional theory in VASP, a plane-wave PAW code, using LAK, a meta-GGA functional, with spin. DFT starts from a learned potential's guess (PET-MAD or PET-OMat) where that lies near the starting structure, and from the starting structure too where the guess goes far. A few collinear magnetic orders are tried wherever a moment survives, and the relaxation keeps the starting symmetry unless such an order lowers it. All this is at 0 K, for perfectly ordered crystals, without zero-point energy, spin–orbit coupling, a Hubbard U or long-range dispersion forces. VASP gives the energies, forces and stresses, and our own optimiser moves the atoms and the cell, with the stress corrected for the finite cutoff."}, "structure": {"cell": {"a": 6.147}, "sites": [["Li", "4a", 0, 0, 0], ["Pd", "8c", 0.25, 0.25, 0.25], ["Ge", "4b", 0.5, 0.5, 0.5]], "relaxed_in": "LAK", "starting_structure": "a calculated one from the Materials Project", "before_relaxation": {"space_group": "Fm-3m", "cell": {"a": 6.024}, "sites": [["Li", "4a", 0, 0, 0], ["Pd", "8c", 0.25, 0.25, 0.25], ["Ge", "4b", 0.5, 0.5, 0.5]]}}, "values": {"volume_Å3_per_atom": 14.51, "density_g_per_cm3": 8.36, "formation_energy_eV_per_atom": -0.5, "band_gap_eV": 0.0, "magnetic_order": "none"}, "notes_on_the_results": {"notes": ["Relaxed LiPd₂Ge: space group Fm-3m, 4 atoms in the primitive cell, 14.51 Å³ per atom, 8.36 g/cm³", "Neighbours: Li has 8 Pd at 2.66 Å and 6 Ge at 3.07 Å. Pd has 4 Ge at 2.66 Å, 4 Li at 2.66 Å and 6 Pd at 3.07 Å. Ge has 8 Pd at 2.66 Å and 6 Li at 3.07 Å.", "Formation energy: −0.500 eV per atom, from bcc Li (space group Im-3m), fcc Pd (space group Fm-3m, ferromagnetic in LAK, unlike the real metal) and Ge (space group Fd-3m).", "Magnetism: no moments. No lower state came from starting with parallel or opposed spins.", "Band gap (LAK): none, so it is a metal. The density of states at the Fermi level, averaged over about 0.1 eV, is 0.43 per eV per atom."]}, "run_times": {"this_calculation": ["VASP, LAK single point, 9 runs (light settings): from 28 s (4 atoms, 432 k-points) to 5.2 min (8 atoms, 256 k-points, spin-polarised) on 4 vCPUs (Intel Xeon), summing to 21 min.", "The learned potential PET-OMat, finite-difference Hessian to precondition DFT's relaxation, 2 runs (4 atoms): 8 to 9 s each on 4 vCPUs (Intel Xeon).", "VASP, LAK relaxation (4 atoms, 7×7×7 k-mesh, 4 steps): 2.7 min on 4 vCPUs (Intel Xeon).", "VASP, LAK relaxation (4 atoms, 12×12×12 k-mesh, 3 steps): 3.5 min on 16 vCPUs (AMD EPYC).", "VASP, LAK single point with band energies (4 atoms, 9×9×9 k-mesh, bands at 72 k-points): 2.7 min on 4 vCPUs (Intel Xeon).", "Together these used 2.7 vCPU-hours."]}}